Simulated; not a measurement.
{"formula": "Bi12SiO20", "space_group": "I23", "property": "an insulator's quasiparticle gap, as photoemission measures it", "method": {"name": "a repeat of G₀W₀, starting from the crystal as relaxed in r²SCAN", "program": "VASP 6.6.1", "settings": {"start": "r²SCAN"}, "as_run": ["G₀W₀ was repeated only on a coarser k-mesh and with the smaller bases, with no estimate of the repeat's own error. The corrections for finer meshes and for the largest basis are our DFT code's in both results, and are unchecked."], "by_quantity": ["band gap, least direct gap: G₀W₀ from r²SCAN"], "the_first_calculation_in_general": "One step of many-body perturbation theory corrects a starting functional's band edges for screened exchange and correlation. Excitons, phonons and spin–orbit coupling, which usually lower absorption edges, are left out. Started from r²SCAN it averaged 0.1 eV above 24 simple solids' measured gaps, and started from HSE06 0.3, scattering by 0.2. From r²SCAN, shallow filled d levels left gaps too narrow, by 1.4 eV in CuCl and 0.5 in ZnO, probably partly because our basis is incomplete. Our DFT code calculates the quasiparticle levels. Our own scripts extrapolate them in plane waves and k-points, interpolate the corrections onto the crystal's denser bands, and for heavy atoms may estimate spin–orbit coupling from its effect in r²SCAN."}, "notes": ["VASP repeated G₀W₀ from r²SCAN on the ground state's structure, with its own PAW files, on 1 k-point. A band edge lies off that mesh, so the two codes are taken to differ there as they do on it. VASP also repeated the runs that extrapolate the basis, up to a cutoff of 165 eV in the screening, on a coarse mesh. The corrections for finer meshes and higher cutoffs are our DFT code's."], "caution": "Some of these results are doubtful; see the notes after them.", "structure": {"cell": {"a": 10.147}, "sites": [["Bi", "24f", 0.0162, 0.1759, 0.3178], ["Si", "2a", 0, 0, 0], ["O", "8c", 0.1972, 0.1972, 0.1972], ["O", "8c", 0.4061, 0.4061, 0.4061], ["O", "24f", 0.0136, 0.3667, 0.7503]], "relaxed_in": "r²SCAN", "starting_structure": "a measured one from the Crystallography Open Database"}, "values": {"band_gap_by_G₀W₀_from_r²SCAN_in_eV": 3.85, "least_direct_gap_by_G₀W₀_from_r²SCAN_in_eV": 4.16, "excess_of_the_least_direct_gap_over_the_band_gap_by_G₀W₀_from_r²SCAN_in_eV": 0.31}, "notes_on_the_results": {"notes": ["Band gap by G₀W₀: 3.85 eV with VASP's runs in place of those of our DFT code, against 3.83 from our DFT code alone. The least direct gap is 4.16 eV, against 4.14.", "G₀W₀ was repeated only on a coarser k-mesh and with the smaller bases, with no estimate of the repeat's own error. The corrections for finer meshes and for the largest basis are our DFT code's in both results, and are unchecked."]}, "run_times": {"this_calculation": ["VASP, G₀W₀@r²SCAN quasiparticle energies with their ground state, 2 runs (33 atoms, 1 k-point): 15 min (1,472 bands, 105 eV screening cutoff) and 16 min (1,392 bands, 100 eV screening cutoff) on 16 vCPUs (AMD EPYC).", "VASP, G₀W₀@r²SCAN quasiparticle energies with their ground state (33 atoms, 1 k-point, 2,700 bands, 165 eV screening cutoff): 48 min on 60 vCPUs (AMD EPYC).", "Together these used 56 vCPU-hours."]}}